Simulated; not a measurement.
{"formula": "GaSiPS", "space_group": "P3m1", "property": "band gap", "method": {"name": "HSE06, without phonons or spin–orbit coupling, but for the values that name the coupling", "program": "dft", "known_error": "In our tests on 150 semiconductors to which it gave 1 to 4 eV, HSE06 missed the measured gap by 0.3 eV on average, and was up to about 1 eV too narrow in ionic ones."}, "values": {"band_gap_eV": 1.71, "gap_type": "indirect", "valence_top_at": "A", "conduction_bottom_at": "L", "least_direct_gap_eV": 2.74, "least_direct_gap_at": "A", "band_gap_with_spin_orbit_eV": 1.71}, "structure": {"cell": {"a": 3.557, "c": 7.755}, "sites": [["Ga", "1a", 0, 0, 0], ["Si", "1a", 0, 0, 0.3084], ["P", "1b", "1/3", "2/3", 0.4357], ["S", "1c", "2/3", "1/3", 0.8618]], "relaxed_in": "r²SCAN+rVV10", "starting_structure": "a calculated one from the Alexandria database"}, "ground_state": {"method": "r²SCAN+rVV10", "program": "dft", "energy_above_hull_meV_per_atom": 86, "band_gap_eV": 1.22, "magnetic_order": "none"}, "notes_on_the_results": {"notes": ["Spin–orbit coupling doesn't change the gap in r²SCAN on this structure, and so is taken not to change HSE06's."]}, "run_times": {"this_property": ["HSE06 single point with band energies (4 atoms, 243 k-points, bands at 4 k-points): 16 s on 16 vCPUs (AMD EPYC).", "r²SCAN single point, 2 runs (4 atoms): 6 s (144 k-points) and 8 s (540 k-points) on 4 vCPUs (AMD EPYC).", "r²SCAN single point with band energies, 3 runs (4 atoms, 144 k-points): from 7 s (bands at 34 k-points) to 10 s (bands at 101 k-points) on 4 vCPUs (AMD EPYC), summing to 24 s.", "r²SCAN+SOC single point with band energies (4 atoms, 144 k-points, with a search for the band edges over many further k-points): 9 s on 16 vCPUs (AMD EPYC).", "Together these used 9.2 vCPU-minutes.", "Of these, the runs added for a study of the band edges with spin–orbit coupling (methods run: r²SCAN, r²SCAN+SOC) used 4.9 vCPU-minutes.", "A calculation may also rest on runs that weren't added for it."]}}